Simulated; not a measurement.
{"fragment": "CH3CHC", "formula": "C3H4", "face": "ScSi(010)", "about": "Part of a network of reactions for the thermal atomic layer deposition of ScSi on itself. The slab was cut from the crystal at rev-vdW-DF2's lattice (a = 3.975, b = 9.870, c = 3.658 Å), and is 7.6 Å thick, with its lowest 50% of atoms held and Sc and Si outermost. In rev-vdW-DF2 it had the lowest surface energy of 26 endings of 9 low-index faces that aren't polar, each in its smallest cell, at chemical potentials midway between those of the film's equilibria with its two neighbouring solids. In rev-vdW-DF2's tests of this slab with Cl, CO and an adatom, a finer k-mesh than the energies' moved an energy of adsorption by up to 0.01 eV (0.6%), a wider cell (where the site was the same) by 0.007 eV (0.3%), and more held layers by 0.02 eV (1.1%), where the percentages are of those energies' mean size. Its low work function can bring the program's warning of density in the vacuum, but 7.5 Å more vacuum moved the energies of HN(CH₃)₂, CH₃ and Br by at most 0.001 eV (0.1% of their binding).", "method": "Plane-wave PAW DFT. rev-vdW-DF2 made the structures and vibrations, from starts that learned potentials proposed, and r²SCAN+rVV10, optB88-vdW and RPBE are single points on those structures. optB88-vdW is close kin to rev-vdW-DF2, so their agreement shows little, and RPBE has no dispersion, so it binds large fragments too weakly. A star marks what is adsorbed. Each fragment is alone in its cell on a clean face, where a film that grows is crowded and rough. Energies are electronic, with no zero-point energy unless they say so. The slab is Sc32Si32, with its lowest 32 atoms held, in a cell of 1.16 nm² by 25 Å, with a dipole correction. Its k-mesh is 2×2 shifted for structures and 3×3 for energies, which are extrapolated from a Gaussian smearing of 0.2 eV. Each energy had a search for lower electronic states. rev-vdW-DF2's also tested for a magnet, and the other methods have spin only where it found one. Free molecules and solids were relaxed in rev-vdW-DF2 too, in cells and meshes of their own, and each method has one cutoff for them and the slab. Atoms count as bonded within 1.22 times the sum of their covalent radii plus 0.1 Å, and hollows of different stacking aren't told apart. Wavenumbers are with the slab held still, so by the reduced mass the stretch of a bond to one of its atoms is too low, by up to about half where that atom is much the lighter.", "search": "The learned potential PET-MAD relaxed 112 starts, which were made by docking it at random sites. It then tried 64 changes to the lowest. Another learned potential relaxed 144 more starts. DFT relaxed 5 of the proposed structures.", "known_errors": ["Against 9 binding energies of H, O and small molecules on Ru, Rh and Ir, derived from measurements, the mean absolute error was 0.33 eV (29% of the mean size) in rev-vdW-DF2, 0.49 (43%) in r²SCAN+rVV10, 0.33 (29%) in optB88-vdW and 0.29 (25%) in RPBE. In rev-vdW-DF2, all of them were too strong. RPBE's error is mostly that of NH₃ and two alkanes, which it binds too weakly or not at all. In rev-vdW-DF2, 7 differences between them of over 0.2 eV (0.61 on average) were 25% off, and 100% had the right sign. So rev-vdW-DF2 missed our pass mark (0.2 eV and 25%, with differences under 50% off and 85% right in sign). Trends between faces are barely tested. No measured case had a halogen, a precursor or a large ligand, or was on Mo or a compound.", "A random 75 early fragments were searched again, about three times as hard and from another seed. In rev-vdW-DF2 that found a state over 0.1 eV lower (3% of a mean formation energy) in 6 of them, by at most 0.8 eV. The larger ones among them had had about 50 to 65 starts on PET-MAD, where later ones have 112."], "formation_energy_eV": {"reaction": "3 CH4(g) → CH3CHC* + 4 H2(g)", "rev-vdW-DF2": 2.87, "r²SCAN+rVV10": 3.21, "optB88-vdW": 2.79, "RPBE": 3.86, "range": "1.07 eV, 34% of their mean size (0.42 eV without RPBE)", "signs": "agree"}, "in_rev-vdW-DF2": {"bonded": "C to 3 Sc and 1 Si; C to 2 Sc; H to 1 Sc (×2); C to 1 Sc", "bonds_to_the_slab_Å": {"C1–Si(s)": [1.88], "C1–Sc(s)": [2.36, 2.52, 2.66], "C2–Sc(s)": [2.39, 2.46], "H3–Sc(s)": [2.24], "C4–Sc(s)": [2.72], "H5–Sc(s)": [2.26]}, "own_bonds_Å": {"C1–C2": 1.48, "C2–H3": 1.13, "C2–C4": 1.52, "C4–H5": 1.13, "C4–H6": 1.11, "C4–H7": 1.1}, "bader_charge_e": -2.05, "bader_charges_e": {"C1": -1.51, "C2": -0.36, "H3": -0.1, "C4": -0.01, "H5": -0.09, "H6": 0.01, "H7": 0.0}, "work_function_eV": {"clean": 2.93, "with_it": 3.02}, "d_band_centre_of_the_bonded_atoms_when_clean_eV": 1.38, "largest_move_of_a_slab_atom_Å": 0.5, "wavenumbers_cm-1": "116 136 182 228 237 337 429 565 716 917 994 1037 1082 1286 1366 1375 1481 2600 2665 2893 2986", "poses_and_their_eV_above_it_on_the_structures_mesh": [["C to 3 Sc and 1 Si; C to 2 Sc; H to 1 Sc (×2); C to 1 Sc", 0.0], ["C to 2 Sc and 1 Si; C to 1 Sc (×2); H to 1 Sc", 0.24], ["C to 2 Sc and 1 Si; C to 1 Sc (×2)", 0.3], ["C to 2 Sc and 1 Si; C to 1 Sc", 0.32], ["C to 2 Sc and 1 Si; C to 1 Sc (×2); H to 1 Sc", 0.36]], "structure_Å": "C1 0.00 0.00 0.95; C2 0.84 -0.93 1.73; H3 0.36 -1.85 2.17; C4 1.78 -0.36 2.77; H5 2.58 0.31 2.35; H6 1.27 0.32 3.48; H7 2.30 -1.14 3.34; Si(s) 0.09 -0.23 -0.91; Sc(s) -0.07 2.21 0.12; Sc(s) 2.53 -0.29 0.16; Sc(s) -2.36 -0.23 0.09; Sc(s) 0.38 -2.71 0.10"}, "run_times": ["a search for a fragment's poses with the learned potential PET-MAD (71 atoms): 283 s on 16 vCPUs (AMD EPYC).", "relaxations with a learned potential, and not DFT (71 atoms): 25 s on one shared H100.", "rev-vdW-DF2 relaxation of a slab, 6 runs (64 to 71 atoms): 66 to 341 s each on 16 vCPUs (Intel Xeon).", "rev-vdW-DF2 single point on a slab, with a search for lower electronic states, 3 runs (64 to 71 atoms): 26 to 510 s each on 16 vCPUs (AMD EPYC, Intel Xeon).", "r²SCAN+rVV10 single point on a slab, with a search for lower electronic states, 2 runs (64 to 71 atoms): 99 to 203 s each on 16 vCPUs (AMD EPYC, Intel Xeon).", "optB88-vdW single point on a slab, with a search for lower electronic states, 2 runs (64 to 71 atoms): 34 to 156 s each on 16 vCPUs (AMD EPYC, Intel Xeon).", "RPBE single point on a slab, with a search for lower electronic states, 2 runs (64 to 71 atoms): 45 to 48 s each on 16 vCPUs (Intel Xeon).", "rev-vdW-DF2 force constants of an adsorbate by finite differences in the DFT code, 2 runs (71 atoms): 695 to 741 s each on 16 vCPUs (Intel Xeon)."]}